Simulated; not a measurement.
{"formula": "In2GaF5", "space_group": "P4/mmm", "property": "band gap", "method": {"name": "HSE06, without phonons or spin–orbit coupling, but for the values that name the coupling", "program": "dft", "known_error": "In our tests on 31 oxides and halides of Zn, Cd, Ga, In, Ge, Sn or Sb, HSE06's gap was nearly always narrower than the measured one, by 0.55 eV on average."}, "caution": "The crystal's structure or ground state is in some doubt; see the notes after the results.", "structure": {"cell": {"a": 6.175, "c": 3.893}, "sites": [["In", "2e", 0, 0.5, 0.5], ["Ga", "1a", 0, 0, 0], ["F", "1b", 0, 0, 0.5], ["F", "4j", 0.2143, 0.2143, 0]], "relaxed_in": "r²SCAN", "starting_structure": "a calculated one, made by putting other elements into a structure from the Materials Project or the Crystallography Open Database and relaxing it with the learned potential PET-OMat"}, "values": {"band_gap_eV": 3.76, "gap_type": "indirect", "valence_top_at": "Γ", "conduction_bottom_at": "M", "least_direct_gap_eV": 3.99, "least_direct_gap_at": "Z", "band_gap_with_spin_orbit_eV": 3.74}, "ground_state": {"method": "r²SCAN", "program": "dft", "energy_above_hull_meV_per_atom": 77, "band_gap_eV": 3.09, "magnetic_order": "none"}, "notes_on_the_results": {"notes": ["The gap with spin–orbit coupling is HSE06's, less the 0.02 eV that the coupling takes from the gap in r²SCAN on this structure.", "The remaining notes are on the crystal's structure and ground state.", "Another structure of this formula, one from Alexandria in space group C2/c, lies 55 meV per atom below the crystal."]}, "run_times": {"this_property": ["HSE06 single point with band energies (8 atoms, 45 k-points, bands at 6 k-points): 13 s on 16 vCPUs (AMD EPYC).", "r²SCAN+SOC single point with band energies (8 atoms, 72 k-points, with a search for the band edges over many further k-points): 6 s on 16 vCPUs (AMD EPYC).", "Together these used 5.1 vCPU-minutes.", "Of these, the runs added for a study of the band edges with spin–orbit coupling (methods run: r²SCAN+SOC) used 96 vCPU-seconds.", "A calculation may also rest on runs that weren't added for it."]}}